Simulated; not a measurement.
{"formula": "CaY", "space_group": "P-3m1", "property": "Bader charges", "method": {"name": "r²SCAN, with Bader's analysis of the density", "program": "our DFT code", "known_error": "In our tests on over 100 crystals, our DFT code's and VASP's mean charges of an element differed by 0.01 e in the median, and by about 0.3 e at most, in perchlorates, where our DFT code's match a calculation with all the electrons."}, "notes": ["A Bader charge is not an oxidation state: in a salt it's usually smaller, and in an alloy it also counts how the atoms share the space.", "Our own script averages the atoms' charges, and gives any maximum of the density on a bond between two like atoms of a non-metal or metalloid to those atoms.", "Electrons between the atoms, as in an electride, count as an atom's unless the density has a maximum there.", "The remaining notes are on the crystal's structure and ground state.", "r²SCAN can give a metal moments that are too large, or that the real one lacks, and can choose the wrong order."], "values": {"mean_charges_e": {"Ca": 0.65, "Y": -0.65}, "mean_basin_volumes_Å3": {"Ca": 28.1, "Y": 46.5}}, "structure": {"cell": {"a": 3.739, "c": 12.321}, "sites": [["Ca", "2d", "1/3", "2/3", 0.1352], ["Y", "2d", "1/3", "2/3", 0.6146]], "relaxed_in": "r²SCAN", "starting_structure": "a calculated one from the Alexandria database"}, "ground_state": {"method": "r²SCAN", "program": "our DFT code", "energy_above_hull_meV_per_atom": 43, "magnetic_order": "ferromagnetic"}, "run_times": {"this_property": ["Our DFT code, r²SCAN single point with Bader charges, 2 runs (4 atoms, 1,800 k-points, spin-polarised): 55 s to 2.0 min each on 16 vCPUs (AMD EPYC)."]}}